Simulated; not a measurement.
{"formula": "MoO3", "space_group": "Cmcm", "property": "band gap under pressure", "method": {"name": "r²SCAN, from cells of slightly less and more volume with the shape and atoms relaxed, at 0 K", "program": "dft", "known_error": "In our tests of r²SCAN on nine mostly stiff crystals without moments, the gap's dE/d ln V was on average 1.0 eV from the measured one and its dE/dP 7 meV per GPa, though a soft crystal's error per GPa can be many times that."}, "notes": ["The remaining notes are on the crystal's structure and ground state.", "A crystal with this formula and space group has been made, but this one began from another, predicted structure, and needn't have the same arrangement of atoms.", "The gap in r²SCAN is typically 20 to 30% too narrow, by our tests."], "caution": "The crystal's structure or ground state is in some doubt; see the notes after the results.", "values": {"gap_slope_with_pressure_meV_per_GPa": -55.4, "gap_slope_with_log_volume_eV": 5.18, "least_direct_gap_slope_with_log_volume_eV": 5.51, "hydrostatic_bulk_modulus_GPa": 93.4}, "structure": {"cell": {"a": 5.577, "b": 5.627, "c": 7.285}, "sites": [["Mo", "4c", 0, 0.0843, 0.25], ["O", "4a", 0, 0, 0], ["O", "8g", 0.2414, 0.2761, 0.25]], "relaxed_in": "r²SCAN", "starting_structure": "a guess, made by putting other elements into another crystal's structure, and relaxing or resizing it with learned potentials"}, "ground_state": {"method": "r²SCAN", "program": "dft", "energy_above_hull_meV_per_atom": 5, "band_gap_eV": 1.87, "magnetic_order": "none"}, "notes_on_the_results": {"notes": ["With 2% less and more volume (steps of 0.02 in ln V), and the shape and atoms relaxed, the pressure changes by +2.08 and −1.66 GPa, which is a bulk modulus of 93.4 GPa. Each 1% of volume changes a by 0.47%, b by 0.47% and c by 0.06%.", "The r²SCAN gap changes by −104 meV when squeezed and by +103 meV when stretched, so dE/d ln V is 5.18 eV and dE/dP is −55.4 meV per GPa.", "The least direct gap changes by −111 meV when squeezed and by +110 meV when stretched, so its dE/d ln V is 5.51 eV and its dE/dP is −59.0 meV per GPa.", "The remaining notes are on the crystal's structure and ground state.", "The crystal lies 5 meV per atom above another structure of this formula, one built by analogy with a form of WO₃, in space group P-1."]}, "run_times": {"this_property": ["r²SCAN relaxation in a fixed cell, 8 runs (8 atoms, 392 k-points): from 6 s (1 step) to 9 s (4 steps) on 16 vCPUs (AMD EPYC), summing to 58 s.", "r²SCAN single point with band energies, 3 runs (8 atoms, 72 k-points, bands at 59 k-points): 8 to 9 s each on 4 vCPUs (AMD EPYC), summing to 26 s.", "Together these used 17 vCPU-minutes."]}}